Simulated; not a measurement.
{"formula": "Ta6WRh", "space_group": "I4/mmm", "property": "plasma frequency and Fermi velocity", "method": {"name": "r²SCAN", "program": "The DFT code and BoltzTraP2 26.3.1", "known_error": "In our tests on 28 metals, its plasma frequencies missed the measured ones by 13% in the median and were mostly too high, most of all in the magnets Fe and FeSn, at 1.7 and 2.6 times the measured."}, "notes": ["BoltzTraP2 interpolated the bands from 338 irreducible k-points. The sums over the Fermi surface are at 300 K, without spin–orbit coupling. The plasma frequency is Drude's, unscreened. All electrons are taken to have one mean free path λ, which isn't calculated. Correlations that make electrons heavier are left out."], "values": {"plasma_frequency_eV": 5.35, "rms_fermi_velocity_1e5_m_per_s": 5.71, "resistivity_times_mean_free_path_1e-16_ohm_m2": 11.0, "lowest_plasma_frequency_eV": 4.17, "highest_plasma_frequency_eV": 5.85, "resistivity_times_mean_free_path_along_best_axis_1e-16_ohm_m2": 9.1, "resistivity_times_mean_free_path_along_worst_axis_1e-16_ohm_m2": 18.7}, "structure": {"cell": {"a": 4.558, "c": 13.188}, "sites": [["Ta", "4e", 0, 0, 0.2476], ["Ta", "8g", 0, 0.5, 0.1216], ["W", "2a", 0, 0, 0], ["Rh", "2b", 0, 0, 0.5]], "relaxed_in": "r²SCAN", "starting_structure": "a calculated one from the Alexandria database"}, "ground_state": {"method": "r²SCAN", "program": "dft", "energy_above_hull_meV_per_atom": 15, "magnetic_order": "none"}, "notes_on_the_results": {"notes": ["The plasma frequency is 5.85 eV in the ab plane and 4.17 along c, with a root mean square of 5.35. On their own k-mesh, these sums have 0.57 states per eV and atom at the Fermi level.", "The resistivity times λ is 9.10 × 10⁻¹⁶ Ω m² in the ab plane and 18.7 along c, with a harmonic mean of 11.0."]}, "run_times": {"this_property": ["r²SCAN single point with band energies, 2 runs (8 atoms, 400 k-points): 13 s (bands at 60 k-points) and 18 s (bands at 153 k-points) on 4 vCPUs (AMD EPYC).", "r²SCAN single point with band energies, 3 runs (8 atoms, 400 k-points): from 13 s to 14 s (both of those: bands at 320 k-points) on 16 vCPUs (AMD EPYC), summing to 41 s.", "BoltzTraP2, band interpolation and Boltzmann transport, 3 runs (8 atoms, 9 bands): from 9 s (338 irreducible k-points) to 10 s (153 irreducible k-points) on 4 vCPUs (Intel Xeon), summing to 29 s.", "Together these used 15 vCPU-minutes."]}}